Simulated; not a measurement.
{"material": "amorphous SiO₂/largely crystalline HfO₂ with an oxide layer of 75% Ac and 25% Eu", "family": "dipole layers between amorphous silica and largely crystalline hafnia", "design": {"dopant": "Eu", "codopant": "Ac", "share": 75}, "added_cations_1e14_per_cm2": {"Ac": 5.44, "Eu": 1.81}, "method": "Learned potentials made this structure. NEP89 quenched the two films, and PET-MAD relaxed them, and then, with every mass set to 25 u, melted the middle of the stack at 5000 K, held it at 3200 K for 4.5 ps, cooled it to 1400 K in 9 ps and then to 100 K, and relaxed it. r²SCAN in VASP at 420 eV (PAW, Γ point, dipole correction) then relaxed it for up to 12 steps, towards 0.12 eV/Å. Atoms tagged 0 stayed where the potentials put them, and those tagged 2 moved as one body. A threshold shift is the vacuum step of a blank, which is the same stack with a layer of HfO₂, less this stack's. The learned potential is poor for open 4f shells, so it melted Y in place of Eu, and only the DFT relaxation tells the two apart. There Eu is trivalent, with its 4f electrons held in the core, so their levels are left out of the gap. Our DFT code has no PAW file of Eu, Gd or Yb with 4f in the core, so VASP calculated these cells. The undoped ones are our DFT code's.", "check_against_measurements": "This method missed its check: for six elements, differences between mean shifts were 0.32 V off, where 0.25 was allowed and predicting no change gives 0.44. That supports a large change's direction, and not its size. The other quantities are unchecked. No measured shift was compared for Ac. No measured shift was compared for Eu.", "limits": "There is no silicon channel, gate metal or fixed charge, and the layer was put at the interface by hand. The potentials have no explicit long-range electrostatics. PET-MAD's energies favour large dipoles more than r²SCAN's do, so it probably exaggerates differences between layers. The slab's free faces can set its gap. The melt's height is fixed by an assumed volume for each oxide, which the added thickness mostly repeats.", "note": "This is one small glass. Its step scatters from glass to glass by 0.6 to 1.2 V, depending on the layer, so only the mean of many is a prediction. A state's shares are of its weight inside VASP's PAW spheres, and another division would give other shares.", "zero_of_the_shifts": "The blank only adds HfO₂ to HfO₂, which should shift nothing, yet its vacuum step lies 0.26 ± 0.05 V from that of the stack with no layer, for an unknown cause. So the zero of these shifts is unsure by about that much, and those from the blank were mostly more negative than the measured ones.", "threshold_shift_of_all_cells_V": {"mean": -0.591, "standard_error": 0.068, "cells": 127, "mean_from_the_stack_with_no_layer": -0.326}, "r2SCAN": {"vacuum_step_hafnia_less_silica_eV": -1.374, "slab_gap_eV": 3.439, "highest_filled_state_shares": {"Si": 0.0, "O": 0.92, "Hf": 0.03, "Ac": 0.03, "Eu": 0.01}, "lowest_empty_state_shares": {"Si": 0.0, "O": 0.19, "Hf": 0.81, "Ac": 0.0, "Eu": 0.0}, "threshold_shift_V": -0.409, "largest_force_left_eV_per_angstrom": 0.302, "dopants": {"Ac": {"effective_coordination_number": 6.43, "oxygen_bond_angstrom": 2.576, "share_of_its_oxygens_on_Si": 0.36, "share_of_its_oxygens_on_Hf": 0.72}, "Eu": {"effective_coordination_number": 6.06, "oxygen_bond_angstrom": 2.365, "share_of_its_oxygens_on_Si": 0.55, "share_of_its_oxygens_on_Hf": 0.64}}, "Si_O_Si_bridges": 42, "oxygens_on_one_Si": 12, "O_O_bonds": 0}, "structure_from_the_learned_potentials": {"cell_angstrom": [10.5, 10.5, 30.0], "elements": "Si Si Si O O Si O Si O O O O O Si O Si O Si O O O Si O O Si O O O O O Si Si Si O Si Si O Si O O O O Si O Si O O O O O Si Si O O O Si Si O O O Si O O Si O O O O O O O O O O Hf O Hf Hf Hf O O Hf O O O O O O Hf Hf O Hf Hf O O Hf Hf O O Hf Hf Hf O O O Hf O Hf O Hf Hf O O O O O Hf O O Hf O O O O O O O O O O Hf O O O O O Hf O O Hf O O O Hf Ac Ac Ac Ac O Eu O Ac O O Eu O Ac O O O O O O O", "tags": "01111111100001010101110111110010001100111110011111000000000100001001011121112222112112211221212212122121211122121112112211112121121122212122222111111111111111111111", "positions_angstrom": [[6.223, 4.49, 6.611], [6.336, 4.557, 9.757], [8.746, 3.318, 11.334], [2.296, 4.534, 10.865], [10.19, 3.257, 14.626], [1.779, 5.871, 10.116], [0.793, 5.227, 9.073], [9.289, 4.459, 14.035], [7.752, 4.335, 14.534], [4.187, 0.811, 5.961], [7.568, 8.087, 6.062], [6.368, 3.982, 8.139], [7.666, 4.291, 5.863], [4.596, 6.701, 13.324], [9.73, 7.758, 7.544], [3.137, 0.201, 11.413], [4.166, 2.169, 8.155], [8.414, 0.868, 13.364], [9.373, 4.705, 7.798], [8.616, 1.935, 12.15], [3.787, 3.196, 12.686], [3.425, 9.55, 14.183], [4.89, 8.663, 6.416], [3.324, 4.042, 18.144], [8.356, 8.485, 13.358], [6.805, 6.086, 10.2], [8.093, 7.394, 12.162], [6.619, 8.931, 10.588], [3.679, 10.112, 8.254], [10.27, 10.38, 7.271], [6.929, 9.397, 9.06], [9.988, 9.17, 8.285], [6.169, 7.696, 6.871], [6.127, 0.39, 8.436], [6.777, 7.403, 11.19], [3.718, 4.393, 11.637], [9.416, 6.224, 5.514], [9.2, 7.764, 6.009], [9.832, 3.243, 10.143], [1.857, 1.107, 11.586], [4.209, 10.173, 15.395], [2.782, 9.205, 10.878], [1.894, 8.242, 9.977], [8.571, 9.499, 8.962], [10.389, 3.931, 8.81], [5.528, 7.335, 12.201], [7.321, 3.604, 10.632], [9.311, 4.431, 12.389], [1.099, 7.13, 11.004], [9.904, 8.457, 13.859], [9.216, 4.729, 6.167], [3.746, 9.859, 6.634], [6.428, 7.874, 8.495], [5.076, 3.48, 6.006], [2.205, 9.547, 6.094], [0.645, 10.102, 5.938], [0.906, 2.618, 6.268], [0.977, 9.071, 8.905], [0.717, 1.18, 5.466], [4.874, 4.401, 10.487], [3.995, 2.358, 6.535], [5.842, 6.102, 6.573], [2.51, 2.918, 6.142], [4.596, 0.791, 8.917], [4.327, 0.835, 10.49], [0.59, 2.769, 7.888], [10.373, 3.712, 5.592], [2.748, 6.969, 9.333], [10.183, 8.895, 5.243], [3.524, 5.789, 12.519], [7.293, 1.299, 14.443], [3.641, 7.912, 13.925], [9.912, 4.742, 22.935], [3.149, 2.649, 15.563], [5.153, 2.874, 18.078], [1.697, 5.982, 21.002], [1.163, 0.607, 23.228], [6.412, 8.516, 24.325], [2.908, 3.269, 24.327], [6.412, 9.989, 22.936], [6.334, 0.343, 18.671], [10.016, 1.92, 20.559], [6.411, 2.017, 22.742], [3.46, 1.465, 18.54], [8.921, 9.96, 16.77], [4.66, 1.972, 24.7], [1.161, 1.977, 24.7], [4.84, 5.52, 21.051], [6.154, 3.777, 21.078], [9.911, 3.271, 24.328], [2.913, 9.992, 22.942], [8.541, 5.198, 19.128], [6.408, 3.268, 24.327], [2.32, 5.988, 15.857], [1.161, 7.225, 24.701], [9.914, 8.52, 24.329], [2.931, 1.479, 20.533], [2.912, 2.019, 22.742], [6.048, 1.978, 16.624], [4.661, 0.605, 23.227], [4.659, 5.854, 23.221], [6.444, 10.286, 20.462], [6.414, 7.266, 22.738], [4.674, 0.584, 21.141], [8.157, 1.973, 24.699], [10.461, 9.729, 15.532], [5.117, 7.464, 16.756], [2.895, 4.637, 20.094], [8.162, 7.222, 24.694], [1.16, 5.859, 23.225], [6.339, 7.102, 20.448], [1.157, 4.419, 24.754], [9.307, 3.622, 20.033], [7.613, 8.63, 20.323], [3.226, 6.445, 18.954], [4.66, 4.414, 24.748], [2.135, 2.292, 17.171], [1.168, 0.709, 21.128], [9.917, 2.022, 22.744], [2.912, 8.518, 24.327], [6.914, 6.43, 18.685], [4.821, 8.422, 20.464], [5.362, 4.513, 16.791], [4.353, 3.124, 20.484], [8.159, 4.415, 24.75], [6.698, 3.53, 19.22], [9.914, 9.992, 22.94], [7.601, 5.489, 21.046], [9.956, 1.007, 18.845], [6.41, 4.739, 22.935], [2.859, 7.686, 20.553], [8.149, 0.826, 21.072], [4.663, 7.22, 24.694], [2.91, 7.269, 22.74], [9.922, 7.271, 22.741], [1.606, 8.868, 19.824], [8.16, 5.854, 23.223], [8.053, 9.943, 12.706], [2.908, 4.742, 22.939], [8.161, 0.604, 23.227], [4.663, 9.662, 24.752], [8.16, 9.664, 24.753], [1.164, 9.668, 24.757], [3.904, 5.968, 17.051], [9.104, 2.213, 16.755], [5.504, 3.107, 14.517], [1.563, 2.009, 13.699], [7.129, 6.276, 16.011], [0.477, 7.939, 16.267], [0.293, 5.678, 16.852], [0.941, 0.901, 16.314], [6.292, 9.962, 16.37], [9.921, 6.553, 18.739], [5.279, 5.777, 14.424], [1.266, 7.228, 14.201], [0.654, 3.543, 17.336], [9.884, 9.034, 19.114], [9.823, 0.685, 14.168], [10.017, 5.802, 14.645], [8.687, 4.663, 17.207], [3.819, 10.47, 12.894], [7.39, 8.288, 14.65], [1.651, 3.07, 20.23], [1.802, 9.543, 14.323]]}, "structure_after_r2SCAN": {"cell_angstrom": [10.5, 10.5, 30.0], "elements": "Si Si Si O O Si O Si O O O O O Si O Si O Si O O O Si O O Si O O O O O Si Si Si O Si Si O Si O O O O Si O Si O O O O O Si Si O O O Si Si O O O Si O O Si O O O O O O O O O O Hf O Hf Hf Hf O O Hf O O O O O O Hf Hf O Hf Hf O O Hf Hf O O Hf Hf Hf O O O Hf O Hf O Hf Hf O O O O O Hf O O Hf O O O O O O O O O O Hf O O O O O Hf O O Hf O O O Hf Ac Ac Ac Ac O Eu O Ac O O Eu O Ac O O O O O O O", "tags": "01111111100001010101110111110010001100111110011111000000000100001001011121112222112112211221212212122121211122121112112211112121121122212122222111111111111111111111", "positions_angstrom": [[6.223, 4.49, 6.611], [6.447, 4.613, 9.719], [8.806, 3.346, 11.296], [2.421, 4.645, 10.889], [10.485, 3.433, 14.592], [1.805, 5.918, 10.13], [0.725, 5.234, 9.212], [9.554, 4.546, 13.88], [7.998, 4.43, 14.318], [4.187, 0.811, 5.961], [7.568, 8.087, 6.062], [6.368, 3.982, 8.139], [7.666, 4.291, 5.863], [4.879, 6.708, 13.349], [9.73, 7.758, 7.544], [3.223, 0.244, 11.421], [4.166, 2.169, 8.155], [8.634, 0.866, 13.293], [9.373, 4.705, 7.798], [8.646, 2.032, 12.177], [4.024, 3.339, 12.614], [3.747, 9.639, 14.161], [4.89, 8.663, 6.416], [3.76, 4.106, 17.922], [8.73, 8.543, 13.128], [7.12, 6.091, 10.034], [8.495, 7.473, 11.9], [6.648, 8.865, 10.608], [3.679, 10.112, 8.254], [10.27, 10.38, 7.271], [6.927, 9.396, 9.084], [9.988, 9.17, 8.285], [6.169, 7.696, 6.871], [6.127, 0.39, 8.436], [7.077, 7.335, 11.111], [3.874, 4.556, 11.613], [9.416, 6.224, 5.514], [9.2, 7.764, 6.009], [9.781, 3.129, 10.038], [1.941, 1.143, 11.555], [4.492, 10.262, 15.391], [2.864, 9.237, 10.878], [1.941, 8.3, 9.981], [8.571, 9.499, 8.962], [10.389, 3.931, 8.81], [6.018, 6.929, 12.249], [7.337, 3.639, 10.674], [9.561, 4.453, 12.227], [1.215, 7.184, 11.081], [10.282, 8.559, 13.625], [9.216, 4.729, 6.167], [3.746, 9.859, 6.634], [6.428, 7.874, 8.495], [5.076, 3.48, 6.006], [2.205, 9.547, 6.094], [0.645, 10.102, 5.938], [0.906, 2.618, 6.268], [0.977, 9.071, 8.905], [0.717, 1.18, 5.466], [4.968, 4.659, 10.414], [3.995, 2.358, 6.535], [5.842, 6.102, 6.573], [2.51, 2.918, 6.142], [4.596, 0.791, 8.917], [4.408, 0.858, 10.486], [0.59, 2.769, 7.888], [10.373, 3.712, 5.592], [2.706, 7.01, 9.268], [10.183, 8.895, 5.243], [3.671, 5.952, 12.523], [7.457, 1.122, 14.355], [4.137, 8.084, 13.773], [10.744, 4.888, 22.759], [3.523, 2.682, 15.456], [5.657, 3.081, 17.966], [2.459, 6.114, 20.885], [1.995, 0.753, 23.052], [7.244, 8.661, 24.149], [3.74, 3.415, 24.151], [7.244, 10.135, 22.759], [7.258, 0.498, 18.537], [10.835, 1.935, 20.371], [7.243, 2.163, 22.566], [4.065, 1.551, 18.428], [9.353, 10.076, 16.638], [5.492, 2.118, 24.524], [1.993, 2.123, 24.524], [5.655, 5.693, 20.9], [6.847, 3.965, 20.887], [10.743, 3.417, 24.151], [3.745, 10.138, 22.765], [9.213, 5.171, 18.923], [7.24, 3.414, 24.15], [2.745, 6.154, 15.566], [1.993, 7.371, 24.524], [10.746, 8.666, 24.153], [3.713, 1.587, 20.402], [3.744, 2.165, 22.566], [6.35, 2.015, 16.554], [5.493, 0.751, 23.05], [5.491, 6.0, 23.044], [7.3, 10.412, 20.3], [7.246, 7.412, 22.562], [5.512, 0.768, 20.97], [8.989, 2.118, 24.522], [10.804, 9.755, 15.316], [5.592, 7.557, 16.646], [3.476, 4.726, 19.863], [8.994, 7.368, 24.518], [1.992, 6.005, 23.048], [7.168, 7.245, 20.252], [1.989, 4.565, 24.577], [9.884, 3.454, 19.654], [8.434, 8.748, 20.173], [3.908, 6.483, 18.743], [5.492, 4.56, 24.572], [2.607, 2.171, 17.059], [2.017, 0.783, 21.01], [10.749, 2.168, 22.567], [3.744, 8.664, 24.151], [7.746, 6.61, 18.493], [5.636, 8.534, 20.237], [5.899, 4.635, 16.725], [5.009, 3.329, 20.261], [8.992, 4.561, 24.573], [7.302, 3.71, 19.038], [10.746, 10.138, 22.764], [8.393, 5.577, 20.852], [10.909, 0.94, 18.714], [7.242, 4.885, 22.759], [3.68, 7.758, 20.306], [8.982, 0.922, 20.942], [5.495, 7.366, 24.518], [3.742, 7.415, 22.564], [10.754, 7.417, 22.565], [2.435, 8.941, 19.608], [8.992, 6.0, 23.046], [8.436, 9.997, 12.461], [3.74, 4.888, 22.762], [8.993, 0.75, 23.051], [5.495, 9.808, 24.576], [8.992, 9.81, 24.576], [1.996, 9.814, 24.581], [4.399, 6.043, 16.715], [9.567, 2.136, 16.875], [5.83, 3.074, 14.416], [1.823, 2.144, 13.671], [7.631, 6.34, 15.876], [0.697, 8.025, 16.25], [0.794, 5.555, 16.524], [1.384, 0.897, 16.059], [6.679, 10.006, 16.298], [10.753, 6.32, 18.602], [5.366, 5.798, 14.569], [1.632, 7.253, 13.776], [1.171, 3.445, 17.196], [10.679, 8.877, 18.689], [10.054, 0.786, 14.084], [10.28, 5.937, 14.378], [9.175, 4.678, 17.006], [3.983, 10.614, 12.867], [7.778, 8.346, 14.424], [2.295, 3.138, 20.122], [2.132, 9.46, 14.233]]}, "run_times": ["melt and quench of 2 cells with the learned potential PET-MAD, 64 runs (164 atoms): 3,180 to 7,196 s each on 4 vCPUs (AMD EPYC).", "r²SCAN relaxation in VASP, 128 runs (164 atoms): 1,221 to 12,076 s each on 16 vCPUs (AMD EPYC, Intel Xeon).", "HSE06 single point in VASP, 4 runs (164 atoms): 1,514 to 2,201 s each on 16 vCPUs (AMD EPYC)."]}